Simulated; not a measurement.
{"formula": "Y2HfIr4Ge3", "space_group": "P-4m2", "property": "plasma frequency and Fermi velocity", "method": {"name": "r²SCAN", "program": "The DFT code and BoltzTraP2 26.3.1", "known_error": "In our tests on 28 metals, its plasma frequencies missed the measured ones by 13% in the median and were mostly too high, most of all in the magnets Fe and FeSn, at 1.7 and 2.6 times the measured."}, "notes": ["BoltzTraP2 interpolated the bands from 126 irreducible k-points. The sums over the Fermi surface are at 300 K, without spin–orbit coupling. The plasma frequency is Drude's, unscreened. All electrons are taken to have one mean free path λ, which isn't calculated. Correlations that make electrons heavier are left out."], "structure": {"cell": {"a": 4.104, "c": 10.932}, "sites": [["Y", "2g", 0, 0.5, 0.2697], ["Hf", "1a", 0, 0, 0], ["Ir", "1c", 0.5, 0.5, 0.5], ["Ir", "1d", 0, 0, 0.5], ["Ir", "2g", 0, 0.5, 0.8497], ["Ge", "1b", 0.5, 0.5, 0], ["Ge", "2g", 0, 0.5, 0.6268]], "relaxed_in": "r²SCAN", "starting_structure": "a calculated one from the Alexandria database"}, "values": {"plasma_frequency_eV": 3.04, "rms_fermi_velocity_1e5_m_per_s": 4.04, "resistivity_times_mean_free_path_1e-16_ohm_m2": 22.3, "lowest_plasma_frequency_eV": 2.42, "highest_plasma_frequency_eV": 3.31, "resistivity_times_mean_free_path_along_best_axis_1e-16_ohm_m2": 18.9, "resistivity_times_mean_free_path_along_worst_axis_1e-16_ohm_m2": 34.5}, "ground_state": {"method": "r²SCAN", "program": "dft", "energy_above_hull_meV_per_atom": 54, "magnetic_order": "none"}, "notes_on_the_results": {"notes": ["The plasma frequency is 3.31 eV in the ab plane and 2.42 along c, with a root mean square of 3.04. On their own k-mesh, these sums have 0.40 states per eV and atom at the Fermi level.", "The resistivity times λ is 18.9 × 10⁻¹⁶ Ω m² in the ab plane and 34.5 along c, with a harmonic mean of 22.3."]}, "run_times": {"this_property": ["r²SCAN single point with band energies (10 atoms, 256 k-points, bands at 50 k-points): 25 s on 4 vCPUs (Intel Xeon).", "r²SCAN single point with band energies, 2 runs (10 atoms, 256 k-points): 17 s (bands at 320 k-points) and 21 s (bands at 126 k-points) on 16 vCPUs (AMD EPYC).", "BoltzTraP2, band interpolation and Boltzmann transport, 2 runs (10 atoms, 6 bands): 4 s (50 irreducible k-points) and 4 s (126 irreducible k-points) on 4 vCPUs (AMD EPYC).", "Together these used 12 vCPU-minutes."]}}